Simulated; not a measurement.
{"property": "core-level binding energies and their shifts (XPS)", "surface": "Si(100)-(2×1), with one Cl on each dimer atom", "species": "Zr(NMe2)4 (tetrakis(dimethylamido)zirconium), after a reaction on the surface. It is split into C6H18ClN3Zr (with Cl from the slab, with no bond to the surface) and C2H6N (bonded to the surface's Si). Within the adsorbate 1 Zr–N bond opened. Within the slab 2 Si–Cl bonds opened and 1 Si–Cl bond formed.", "structure_from": "r²SCAN+rVV10 in our DFT code relaxed it, after a search with a learned potential. That search was for the whole adsorbate and met this product on the way, so other products may lie lower, and the barrier to it wasn't calculated. In that functional it lies at -0.84 eV from the clean slab and the free adsorbate.", "series": ["Core levels of the products of the adsorption of compounds of Zr on Si(100)-(2×1), with one Cl on each dimer atom, changing the ligands", "Core levels of the products of the adsorption of the compounds M(NMe2)4 on Si(100)-(2×1), with one Cl on each dimer atom, changing the central atom M", "Core levels of the products of the adsorption of Zr(NMe2)4 on the Cl-ended (100) faces of Si and Ge, changing the share of Ge", "Core levels of the products of the adsorption of Zr(NMe2)4 on Si(100), changing how the surface is ended"], "slab": "The slab was cut from the bulk crystal, with 7 atomic layers and an H-capped back. The lowest 2 layers and their H are held. Here its cell has 56 Si, 40 H, 8 Cl, Zr, 8 C and 4 N in all, on 1.18 nm², which makes 0.85 of the added species per nm².", "definition": "A binding energy is the energy that takes one electron out of that atom's core shell, with the other electrons relaxed and the nuclei held, as in the main line of an X-ray photoelectron spectrum (XPS). It counts from the clean face's vacuum level, with the substrate's own lines held where they are on the clean face, as spectra are aligned in practice. A measured spectrum counts from the sample's Fermi level, and so lies several eV lower, so it's the distances between the lines here, the substrate's included, that compare with one. A shift is this line less the other, so that a positive one is a higher binding energy. Its initial-state part is the change in the depth of the shell's Kohn–Sham level without a hole, and its final-state part is the rest, which is negative where the hole is better screened. Satellites, multiplets and vibrations are left out.", "method": "Plane-wave PAW DFT in VASP 6.6.1, in r²SCAN, HSE06 and PBEsol, all on that one structure, with a cutoff of 450 eV, real-space projectors, Gaussian smearing of 0.05 eV, a shifted 2×2 mesh, and the Coulomb kernel cut off across the vacuum. The PAW files are Si_GW, H, Cl_GW, Zr_sv, C and N_GW. Each energy is the difference of two self-consistent total energies, with and without the hole (ΔSCF). The hole is spherical and has no spin, and the rest of the core is frozen. The runs have no spin. The electron leaves the slab. Our own classical correction turns the thin slab, with a hole in every cell, into a thick solid with one hole. It treats the hole as a charge in a layered dielectric (after Komsa and Pasquarello, Phys. Rev. Lett. 110, 095505, 2013), whose permittivity is the slab's own answer to a field in r²SCAN. With a hole the bands' fillings are held, with few or no empty bands, so VASP's warnings of too few bands and of their order are expected. The energy is minimised until a step gains under 3 meV, or for at most 16 steps (twice, if those still gain over 30), in PBEsol from the ground state's orbitals, and then in each other functional from the last one's. That aims at the state which grows out of the ground state, though where the hole pulls an empty level down, electrons can drift into it. HSE06 took one point of that mesh, plus r²SCAN's change from there to the whole mesh. Charges are Bader's, from critic2, and count the hole's own. They're only a rough guide to a shift, since a hole makes its atom's basin swell, and the border between two atoms of one element moves easily. So a species' gain of Bader electrons overstates what the hole draws from the slab, most of all where its atom is bonded to the surface. A bond here is a distance within about 0.4 Å of the sum of two covalent radii.", "scale": "The calculation gives only differences, so each functional is made to match one measured line of each element, which no shift depends on: Zr 3d5/2 at 178.8 eV from the Fermi level in zirconium (as given by the X-Ray Data Booklet), with HSE06 made to match r²SCAN on ZrCl4 gas instead; N 1s at 405.52 eV in NH3 gas (as given by Jana and Herbert, 2023); C 1s at 290.84 eV in CH4 gas (as given by Wang and Chong, 2025); Si 2p3/2 at 107.1 eV in SiH4 gas (our estimate from the 107.3 eV that Ozaki et al., 2016 give for Si 2p, which we take for the doublet's centre); Cl 2p3/2 at 207.39 eV in HCl gas (as given by Beach, 1985). ", "known_errors": "Our lab check was on bare and ended faces of Si, Ge, diamond and SiC, small organic molecules on Si and Ge, and bare III–V faces. r²SCAN missed 31 measured shifts between two lines of one element in one sample by 0.12 eV on average, or 25% of their mean size (HSE06 by 0.12 eV and PBEsol by 0.14 eV), and by 0.6 at most, and had the right sign in 24 of the 25 of 0.2 eV or more. It missed 6 distances between lines of unlike elements by 0.17 eV on average, or 0.06% (HSE06 by 0.16 eV and PBEsol by 0.24 eV), and by 0.3 at most. In a change of those from one species or surface to another it missed by 0.23 eV, or 25% of the changes' mean size. That met our own marks. It had no case like this one, with such a species on this sort of substrate, so these values' errors may be larger. A transition metal's own line in a compound is less sure: r²SCAN missed 6 measured shifts of Ti, Cr, Fe and Co between gases by 0.45 eV on average, or 18% (HSE06 by 0.30 eV). The scale of Zr is set in a metallic crystal, and carries over to other materials less well. On such scales r²SCAN's binding energies of gases were off from measurements by -0.1 to +0.1 eV for Sn, -1.2 to -0.3 eV for Ti, -1.1 to -0.3 eV for Cr, +0.3 to +0.4 eV for Fe and +0.2 to +0.9 eV for Co (at most 0.3%), and no other element was tested. A distance between such a line and another element's has that error too, and shifts between like compounds should be surer. On the molecules by which we chose the PAW files, r²SCAN's shifts differed on average from those of all-electron PySCF, whose whole core relaxes, by 0.05 eV for Zr (2%; 4 molecules; 0.05 eV in the final-state part alone), 0.04 eV for N (1%; 8 molecules; 0.02 eV in the final-state part alone), 0.05 eV for C (1%; 10 molecules; 0.03 eV in the final-state part alone), 0.18 eV for Si (7%; 6 molecules; 0.11 eV in the final-state part alone) and 0.09 eV for Cl (3%; 7 molecules; 0.03 eV in the final-state part alone). In tests on a few insulators and semiconductors, a line moved by 0.03 eV on average and 0.16 at most with the holes twice as far apart, at the same coverage (21 holes, in PBEsol); by 0.03 eV on average and 0.10 at most with a thicker slab (9 holes, in PBEsol); by 0.01 eV on average and 0.08 at most with a finer k-mesh (15 holes, in PBEsol); by 0.03 eV on average and 0.13 at most with a cutoff of 600 eV and exact projectors (9 holes, in r²SCAN). No shift of a surface species from a free molecule was checked against measurements, and such a one also has the error of the face's vacuum level. The lines are for this coverage, and include the field of the species in the other cells. In three PBEsol tests outside metals, a quarter of the coverage moved a line by 0.14 to 0.37 eV, or 14 to 27% of the species' change to the vacuum level. A line also depends on its structure: bonds 0.02 Å shorter moved one molecule's Hf 4f by 0.22 eV.", "substrate": {"about": "Its own lines are of a hole on one atom near the clean slab's middle, which is only 6 Å under its outermost atoms, moved by their initial-state shifts to the mean of that element's atoms there.", "binding_energy_eV": {"Si 2p3/2": {"r²SCAN": 104.93, "HSE06": 105.07, "PBEsol": 105.01}}, "standard_deviation_of_those_atoms'_levels_in_r²SCAN_eV": {"Si": 0.14}, "electronic_permittivity_in_the_slab's_middle_in_r²SCAN": 11.5, "change_of_the_vacuum_level_from_the_clean_face's_in_r²SCAN_eV": -0.9}, "lines": [{"line": "Zr 3d5/2", "atom": "Zr1", "which_is": "Zr in C8H24N4Zr, bonded to 4 N, and to Cl of the surface", "atoms_like_it_with_itself": 1, "bond_lengths_ang": {"N": [2.03, 2.04, 2.05, 2.67], "surface Cl": [2.54]}, "height_over_the_clean_face's_outermost_heavy_atom_ang": 2.1, "binding_energy_eV": {"r²SCAN": 185.76, "HSE06": 185.74, "PBEsol": 185.42}, "shifts": [{"from": "free Zr(NMe2)4's Zr bonded to 4 N", "eV": {"r²SCAN": 0.54, "HSE06": 0.52, "PBEsol": 0.49}, "initial-state_part_in_r²SCAN_eV": 1.67, "final-state_part_in_r²SCAN_eV": -1.13}], "in_r²SCAN": {"bader_charge_without_and_with_the_hole_e": [2.32, 2.23], "species'_gain_of_bader_electrons_with_the_hole": 0.23, "correction_for_the_hole's_images_already_included_eV": 3.41}}, {"line": "N 1s", "atom": "N2", "which_is": "N in C8H24N4Zr, bonded to 2 C and Zr, and to Si of the surface", "atoms_like_it_with_itself": 1, "bond_lengths_ang": {"C": [1.47, 1.48], "Zr": [2.67], "surface Si": [1.82]}, "height_over_the_clean_face's_outermost_heavy_atom_ang": -0.2, "binding_energy_eV": {"r²SCAN": 404.02, "HSE06": 404.12, "PBEsol": 404.07}, "shifts": [{"from": "free Zr(NMe2)4's N bonded to 2 C and Zr", "eV": {"r²SCAN": 1.18, "HSE06": 1.24, "PBEsol": 1.06}, "initial-state_part_in_r²SCAN_eV": 2.73, "final-state_part_in_r²SCAN_eV": -1.55}], "in_r²SCAN": {"bader_charge_without_and_with_the_hole_e": [-1.49, -1.31], "species'_gain_of_bader_electrons_with_the_hole": 0.24, "correction_for_the_hole's_images_already_included_eV": 2.95}}, {"line": "C 1s", "atom": "C3", "which_is": "C in C8H24N4Zr, bonded to 3 H and N", "atoms_like_it_with_itself": 8, "bond_lengths_ang": {"H": [1.09, 1.1, 1.1], "N": [1.44]}, "height_over_the_clean_face's_outermost_heavy_atom_ang": 3.3, "binding_energy_eV": {"r²SCAN": 291.01, "HSE06": 291.01, "PBEsol": 290.96}, "shifts": [{"from": "free Zr(NMe2)4's C bonded to 3 H and N (the mean of 8 such atoms, at 290.89 eV in r²SCAN, which lie from 290.81 to 290.98)", "eV": {"r²SCAN": 0.12, "HSE06": 0.09, "PBEsol": 0.09}, "initial-state_part_in_r²SCAN_eV": 1.14, "final-state_part_in_r²SCAN_eV": -1.02}], "in_r²SCAN": {"bader_charge_without_and_with_the_hole_e": [0.44, -0.75], "species'_gain_of_bader_electrons_with_the_hole": 0.13, "range_of_the_like_atoms'_initial-state_shifts_from_this_one_eV": [-0.4, 0.18], "correction_for_the_hole's_images_already_included_eV": 3.51}}, {"line": "N 1s", "atom": "N4", "which_is": "N in C8H24N4Zr, bonded to 2 C and Zr", "atoms_like_it_with_itself": 3, "bond_lengths_ang": {"C": [1.45, 1.45], "Zr": [2.04]}, "height_over_the_clean_face's_outermost_heavy_atom_ang": 2.8, "binding_energy_eV": {"r²SCAN": 402.99, "HSE06": 403.01, "PBEsol": 403.13}, "shifts": [{"from": "free Zr(NMe2)4's N bonded to 2 C and Zr", "eV": {"r²SCAN": 0.14, "HSE06": 0.13, "PBEsol": 0.12}, "initial-state_part_in_r²SCAN_eV": 1.28, "final-state_part_in_r²SCAN_eV": -1.14}], "in_r²SCAN": {"bader_charge_without_and_with_the_hole_e": [-1.3, -1.21], "species'_gain_of_bader_electrons_with_the_hole": 0.16, "range_of_the_like_atoms'_initial-state_shifts_from_this_one_eV": [-0.25, 0.1], "correction_for_the_hole's_images_already_included_eV": 3.42}}, {"line": "Si 2p3/2", "atom": "Si5", "which_is": "surface Si bonded to 3 Si, and to N of the species", "atoms_like_it_with_itself": 1, "bond_lengths_ang": {"Si": [2.39, 2.4, 2.45], "species N": [1.82]}, "height_over_the_clean_face's_outermost_heavy_atom_ang": -1.7, "binding_energy_eV": {"r²SCAN": 105.67, "HSE06": 105.86, "PBEsol": 105.66}, "shifts": [{"from": "the substrate's own line", "eV": {"r²SCAN": 0.75, "HSE06": 0.79, "PBEsol": 0.65}, "initial-state_part_in_r²SCAN_eV": 0.57, "final-state_part_in_r²SCAN_eV": 0.18}], "in_r²SCAN": {"bader_charge_without_and_with_the_hole_e": [0.88, -0.29], "correction_for_the_hole's_images_already_included_eV": 2.82}}, {"line": "Cl 2p3/2", "atom": "Cl6", "which_is": "surface Cl bonded to Zr of the species", "atoms_like_it_with_itself": 1, "bond_lengths_ang": {"species Zr": [2.54]}, "height_over_the_clean_face's_outermost_heavy_atom_ang": 0.2, "binding_energy_eV": {"r²SCAN": 203.31, "HSE06": 203.35, "PBEsol": 203.36}, "in_r²SCAN": {"bader_charge_without_and_with_the_hole_e": [-0.7, -0.04], "correction_for_the_hole's_images_already_included_eV": 3.04}}, {"line": "Si 2p3/2", "atom": "Si7", "which_is": "surface Si bonded to Cl and 3 Si", "atoms_like_it_with_itself": 1, "bond_lengths_ang": {"Cl": [2.07], "Si": [2.34, 2.37, 2.44]}, "height_over_the_clean_face's_outermost_heavy_atom_ang": -1.9, "doubt": "Its energy was slow to settle, probably as electrons drifted into a level that the hole pulls down. So every functional's value may include some or all of that transfer, and a measured line may be split, or lie higher. ", "binding_energy_eV": {"r²SCAN": 105.9, "HSE06": 106.07, "PBEsol": 105.86}, "shifts": [{"from": "the substrate's own line", "eV": {"r²SCAN": 0.97, "HSE06": 1.0, "PBEsol": 0.85}, "initial-state_part_in_r²SCAN_eV": 0.74, "final-state_part_in_r²SCAN_eV": 0.23}], "in_r²SCAN": {"bader_charge_without_and_with_the_hole_e": [0.74, -0.48], "correction_for_the_hole's_images_already_included_eV": 2.83}}, {"line": "Cl 2p3/2", "atom": "Cl8", "which_is": "surface Cl bonded to Si", "atoms_like_it_with_itself": 1, "bond_lengths_ang": {"Si": [2.07]}, "height_over_the_clean_face's_outermost_heavy_atom_ang": -0.2, "binding_energy_eV": {"r²SCAN": 204.53, "HSE06": 204.54, "PBEsol": 204.45}, "in_r²SCAN": {"bader_charge_without_and_with_the_hole_e": [-0.74, -0.04], "correction_for_the_hole's_images_already_included_eV": 2.89}}], "agreement_of_the_functionals": {"shifts_whose_sign_they_agree_on": 5, "shifts_whose_sign_they_disagree_on": 0, "other_shifts_within_0.1_eV_of_zero_in_one_or_more": 1, "their_mean_span": "0.10 eV, or 15% of the shifts' mean size"}, "clean_face's_top_atoms'_binding_energies_in_r²SCAN_eV": ["Cl bonded to Si, 0.0 Å deep: 204.56", "Si bonded to Cl and 3 Si, 1.9 Å deep: 105.80", "Si bonded to 4 Si, 3.2 Å deep: 104.85"], "structure": {"about": "In Å, with z along the outward normal. The atoms with lines are numbered, and the rest of the species and the slab's nearest atoms follow.", "cell_ang": [[10.872, 0.0, 0.0], [0.0, 10.872, 0.0], [0.0, 0.0, 27.0]], "atoms": ["Zr1 0.00 0.00 0.00", "N2 0.24 -1.25 -2.35", "C3 -1.28 -2.73 1.20", "N4 1.88 -0.40 0.68", "Si5 -0.50 -0.54 -3.86", "Cl6 -0.04 1.67 -1.91", "Si7 0.48 3.95 -4.04", "Cl8 -0.11 4.85 -2.27", "C 1.71 -1.19 -2.48", "C -0.14 -2.65 -2.12", "H 2.18 -1.67 -1.63", "H 2.05 -1.73 -3.38", "H 2.06 -0.17 -2.53", "H 0.13 -3.30 -2.96", "H -1.21 -2.72 -1.95", "H 0.37 -3.03 -1.24", "C 2.80 0.58 1.21", "C 2.42 -1.74 0.80", "H 3.76 0.56 0.67", "H 2.40 1.59 1.12", "H 3.02 0.39 2.27", "H 1.72 -2.49 0.41", "H 2.62 -2.00 1.85", "H 3.36 -1.86 0.24", "C -0.08 2.87 1.14", "N -0.60 1.52 1.23", "C -1.67 1.47 2.21", "H 0.72 2.94 0.40", "H 0.32 3.21 2.11", "H -0.86 3.58 0.83", "H -2.04 0.45 2.33", "H -1.32 1.82 3.19", "H -2.52 2.12 1.92", "C -2.64 -1.06 0.12", "N -1.31 -1.44 0.56", "H -2.62 -0.07 -0.37", "H -3.06 -1.76 -0.61", "H -3.34 -0.98 0.95", "H -0.27 -2.97 1.54", "H -1.94 -2.76 2.07", "H -1.60 -3.53 0.51", "Si 1.42 5.68 -5.31", "Si -1.32 2.94 -5.20", "Cl -3.21 -3.97 -2.14", "Si 1.24 0.41 -5.18", "Si -1.43 -2.33 -5.16", "Cl 3.18 1.95 -2.21", "Si 2.23 2.26 -4.03", "Si -2.29 1.13 -3.98", "Cl 2.97 6.69 -2.04", "Cl -3.28 1.73 -2.26", "Si 4.09 8.38 -5.28", "Si 3.26 6.51 -4.09", "Cl 5.31 9.75 -2.15", "Si -3.32 -3.29 -4.10", "Si 2.65 9.84 -6.48", "Si -0.03 1.67 -6.70", "Si -0.04 7.12 -6.49", "Si 2.70 4.40 -6.80"]}, "run_times": ["the ground state of a slab in VASP, in PBEsol and then r²SCAN, with its answer to a field (117 atoms): 1,028 s on 16 vCPUs (AMD EPYC).", "the ground state of a slab in VASP, in PBEsol and then r²SCAN and then HSE06 (117 atoms): 1,058 s on 16 vCPUs (AMD EPYC).", "a core hole of a slab in VASP, in PBEsol and then r²SCAN, 8 runs (117 atoms): 307 to 539 s each on 16 vCPUs (AMD EPYC, Intel Xeon).", "a core hole of a slab in VASP, in PBEsol and then r²SCAN and then HSE06, 8 runs (117 atoms): 539 to 1,073 s each on 16 vCPUs (AMD EPYC, Intel Xeon).", "a core hole of a slab in VASP, in r²SCAN (117 atoms): 351 s on 16 vCPUs (AMD EPYC).", "a core hole of a slab in VASP, in r²SCAN and then HSE06 (117 atoms): 805 s on 16 vCPUs (AMD EPYC)."]}